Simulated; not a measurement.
{"subject": "A step of wet etching: the Sn–O bond of Sn(OH)₃–OSn(OH)₃, attacked in water by water, with 4 further water molecules", "context": "The cluster is a free molecule that stands for one site of SnO₂, with no lattice to hold it. A metal starts with at most four neighbours here, fewer than it has in many solids, and so may react far more easily than its film. Its levels include its uptake of water, which is taken to be fast, so they aren't like for like with a nonmetal's. It can take up only the case's own few waters, which it shares with any second metal, so it may still have too few. The etchant is met in rinses and every aqueous bath. Clusters and etchants are crossed systematically, so this needn't be a workable etch, and one step's rate isn't a film's etch rate.", "cluster_smiles": "[OH][Sn]([OH])([OH])[O:2][Sn:1]([OH])([OH])[OH]", "etchant_smiles": "[OH2:3]", "numbered_atoms": "1 is the centre, 2 leaves it, and 3 or an atom like it attacks. Protons on N, O, S and halogens are free to move, so the names are of the starting forms.", "total_charge": 0, "method": {"search": "A learned potential (OrbMol-v2), with a correction for the solvent that we fitted to DFT, searched at random for the complexes, intermediates and saddles, with protons passing directly or by way of the other molecules. It kept only paths on which the named etchant breaks the named bond, though a water may bind the centre too, and which leave the cluster's other bonds whole. So an attack by another of the molecules, on another bond or on a capping group may be faster. It also left out structures with a further bridge to a metal, which can be much lower. Most of that search ran on a quicker network that we taught to copy the potential, which then refined the lowest. A second search tried more of the waters on each metal, and other ways of sharing them and their protons, at the minima and saddles of the likelier paths, and a third did so again at those that then seemed to decide the barrier. DFT converged those that seemed clearly lower, and ωB97M-V chose among them. B3LYP-D4 binds each of a metal's ligands about 10 kJ/mol more weakly than ωB97M-V. That, and its liking for H₃O⁺, were then allowed for in choosing those forms, the paths and the side wells. All structures are closed shells, so no path by way of radicals, or of the solid's own electrons and holes, was searched.", "structures_and_vibrations": "B3LYP-D4 in PySCF, in a C-PCM continuum of water with SMD's radii (but at least 2 Å for metals), then converged the lowest candidates, followed each saddle downhill to both its ends by relaxations in short steps, and gave the vibrations, by differences of its forces. Its basis is def2-SVP on H to F, and def2-TZVP on heavier atoms without the main groups' f functions, with diffuse functions on N, chalcogens and halogens. Every structure, vibration and energy here is from DFT or beyond. ", "energies": "Final energies are single points by PySCF, in the def2-TZVPD basis with density fitting, in SMD's continuum of water at 25 °C, with SMD18's radii for Br and I and at least 2 Å for each metal. Elements past Kr have def2's scalar-relativistic core potentials, and there is no other relativity, no spin–orbit coupling and no counterpoise correction. The second continuum is C-PCM, with 1.2 times the van der Waals radii (1.32 Å for H, and at least 2.4 Å for metals) and no surface tensions. The values in a vacuum are on the same structures. There most ions with two or more negative charges don't bind their last electrons, which only the basis holds in. CCSD(T) is a composite estimate of its basis limit in a vacuum, with ωB97M-V's solvation energy added: Hartree–Fock in quadruple zeta, MP2's correlation extrapolated from triple and quadruple zeta (both by PySCF), and Psi4's DLPNO-CCSD(T) less its local MP2 in triple zeta, with its normal cut-offs, but for a tight one on pairs and looser ones on triples. The bases are jun-cc-pV(n+d)Z for H, B to F and Al to Cl, cc-pwCVnZ for the d block, and aug-cc-pwCVnZ less its highest diffuse shell for the heavier p block, with core potentials from Cu on. The d block's outer cores and the heavier p block's d shells are correlated, and other cores are frozen. On 14 small reactions of ours, the local approximation was 0.014 eV (0.6% of their mean size) from canonical CCSD(T) on average, and at most 0.04 eV (3%), and bound every complex a little too weakly.", "charges_and_bond_orders": "Charges, Wiberg's bond orders (both in intrinsic atomic orbitals) and frontier levels are ωB97M-V's in SMD. Atoms are numbered by their lines in that point's own structure, and angles are in degrees.", "free_energies": "A free energy adds to each method's energy the zero-point and thermal terms of a rigid rotor and harmonic oscillator, with Grimme's free-rotor entropy for soft modes, at 1 mol/L. Each state is the lowest arrangement that was found for it, with no symmetry number or entropy of conformers, so values are for one bond. Changes of conformer and of hydrogen bonds, the moves of protons away from an intermediate's centre or within the reactants' and products' complexes, and a metal's uptake of water are all taken to be fast.", "barriers_and_rates": "The barrier is the largest rise in free energy along the path, from the separate reactants, their complex, or any intermediate that is reached before that rise's top. B3LYP-D4, with estimated thermal terms, judges which minima off the path are so reached. But where such a minimum seemed deep enough to raise the barrier, and its way in lay within about 30 kJ/mol of that top, ωB97M-V at 25 °C settles it for all methods. Every method's barrier is along the path that is lowest by ωB97M-V, which needn't be its own lowest. Rates are Eyring's, with no tunnelling or recrossing. The continuum is that of pure water at 25 °C at every temperature, which is a rough stand-in for a hot or concentrated bath, and its own entropy is counted in the energy. Bringing molecules together costs a gas's entropy here, so a barrier from the separate reactants probably grows too fast with temperature, by roughly 15 kJ/mol in 100 K, and these rates give no reliable activation energy."}, "known_errors": "These calculations missed their check against measurements, in every method. On 31 measured rates of molecules in water, ωB97M-V's barriers are 13 kJ/mol (17%) off on average, which is over a hundredfold in rate. It orders 49 of 53 clearly different pairs of molecules' rates rightly, but its differences are about as far off as the measured ones are large. Against 19 etch rates of Si, Ge and their compounds, each taken as one site's barrier, it's 27 kJ/mol (30%) off, and orders only 16 of 21 clear pairs rightly, so it doesn't predict selectivities. Its 22 activation energies are 30 kJ/mol (51%) too low on average. No molecule tested an oxidation, fluoride's attack on Si, or any bond of Si or Ge but Si–O, and nothing tested HfO₂, ZrO₂, a low-k film or any III–V compound but AlN. For metals, ωB97M-V's barriers are 15 kJ/mol (29%) too low on average for eight exchanges on dissolved Al and Ga. Against nine etch rates of metals' oxides they are 44 (54%) too low, and order only 8 of 14 clear pairs rightly. In our own tests, three new searches in place of the one, with an earlier and less thorough way of following them up, moved 102 barriers by 4 kJ/mol (6%) on average, 13 of them by over 10, and by at most 26. Converging and vibrating the structures again in a triple-zeta basis on every atom moved 21 smaller cases' barriers by 1.2 kJ/mol (1.4%) on average, and by at most 4. The forces leave out the grid's response. Adding it, on a finer grid, moved 34 structures' free energies by 0.3 kJ/mol on average (0.4% of a typical barrier), and by at most 3.", "separate_reactants": {"about": "The zero of every level is the cluster alone at 1 mol/L, and the etchant together with its waters at 11.1 mol/L, which is pure water's 55.3 shared among such clusters, each in the continuum. Its metal has taken up no more water there, so the other levels include any that it then binds.", "cluster": {"centre": "Sn6", "centre's_charge": 2.04, "centre's_neighbours": [{"atoms": "Sn6–O5", "group": "O(Sn), which leaves", "length_ang": 1.967, "bond_order": 0.71, "charge": -1.03, "hydrogen_bonds_accepted": 0}, {"atoms": "Sn6–O7", "group": "OH", "length_ang": 1.975, "bond_order": 0.72, "charge": -0.91, "hydrogen_bonds_accepted": 0, "angle_from_the_leaving_atom": 105}, {"atoms": "Sn6–O8", "group": "OH", "length_ang": 1.995, "bond_order": 0.66, "charge": -0.9, "hydrogen_bonds_accepted": 1, "angle_from_the_leaving_atom": 103}, {"atoms": "Sn6–O9", "group": "OH", "length_ang": 1.979, "bond_order": 0.71, "charge": -0.91, "hydrogen_bonds_accepted": 0, "angle_from_the_leaving_atom": 114}], "highest_filled_eV": -11.376, "lowest_empty_eV": -0.592}, "etchant_with_its_waters": {"molecules": "5 H₂O", "highest_filled_eV": -11.423, "imaginary_modes_counted_as_real_per_cm": ["6i"]}}, "mechanism": "hydrolysis, in which the metal's uptake of water isn't counted as a step of its own", "lowest_path_found": [{"point": "the reactants' complex", "molecules": "Sn₂H₁₄O₁₁ + H₂O", "free_energy_at_25_C_kJ_per_mol": {"ωB97M-V": -104.8, "PBE0-D3(BJ)": -86.8, "r²SCAN-D4": -121.0, "LC-ωPBE-D3(BJ)": -101.5, "ωB97M-V in C-PCM": -110.1}, "energy_without_thermal_terms_by_ωB97M-V_kJ_per_mol": -183.0, "centre": "Sn6", "centre's_charge": 1.95, "centre's_neighbours": [{"atoms": "Sn6–O5", "group": "OH(Sn), which leaves", "length_ang": 2.169, "bond_order": 0.37, "charge": -0.85, "hydrogen_bonds_accepted": 0}, {"atoms": "Sn6–O7", "group": "OH", "length_ang": 2.035, "bond_order": 0.59, "charge": -0.96, "hydrogen_bonds_accepted": 0, "angle_from_the_leaving_atom": 89}, {"atoms": "Sn6–O8", "group": "OH", "length_ang": 2.032, "bond_order": 0.6, "charge": -0.97, "hydrogen_bonds_accepted": 0, "angle_from_the_leaving_atom": 172}, {"atoms": "Sn6–O9", "group": "OH", "length_ang": 2.054, "bond_order": 0.54, "charge": -0.91, "hydrogen_bonds_accepted": 1, "angle_from_the_leaving_atom": 87}, {"atoms": "Sn6–O10", "group": "OH", "length_ang": 2.064, "bond_order": 0.5, "charge": -0.87, "hydrogen_bonds_accepted": 1, "angle_from_the_leaving_atom": 88}, {"atoms": "Sn6–O13", "group": "OH₂", "length_ang": 2.239, "bond_order": 0.31, "charge": -0.74, "hydrogen_bonds_accepted": 0, "angle_from_the_leaving_atom": 82}]}, {"point": "saddle 1", "what": "Between the two ends of its descents, Sn6–O5 breaks and H29 moves from O9 to O3.", "unstable_mode_per_cm": "562i", "that_mode_mostly_changes": ["O9–H29", "O3–H29"], "free_energy_at_25_C_kJ_per_mol": {"ωB97M-V": -60.6, "PBE0-D3(BJ)": -47.4, "r²SCAN-D4": -82.4, "LC-ωPBE-D3(BJ)": -58.3, "ωB97M-V in C-PCM": -61.5}, "energy_without_thermal_terms_by_ωB97M-V_kJ_per_mol": -126.4, "centre": "Sn6", "centre's_charge": 1.96, "centre's_neighbours": [{"atoms": "Sn6–O5", "group": "OH₂(Sn), which leaves", "length_ang": 2.61, "bond_order": 0.14, "charge": -0.69, "hydrogen_bonds_accepted": 0}, {"atoms": "Sn6–O7", "group": "OH", "length_ang": 2.023, "bond_order": 0.61, "charge": -0.95, "hydrogen_bonds_accepted": 0, "angle_from_the_leaving_atom": 79}, {"atoms": "Sn6–O8", "group": "OH", "length_ang": 2.055, "bond_order": 0.53, "charge": -0.86, "hydrogen_bonds_accepted": 1, "angle_from_the_leaving_atom": 83}, {"atoms": "Sn6–O9", "group": "OH", "length_ang": 2.104, "bond_order": 0.44, "charge": -0.8, "hydrogen_bonds_accepted": 1, "angle_from_the_leaving_atom": 77}, {"atoms": "Sn6–O10", "group": "OH", "length_ang": 2.018, "bond_order": 0.62, "charge": -0.96, "hydrogen_bonds_accepted": 0, "angle_from_the_leaving_atom": 174}, {"atoms": "Sn6–O13", "group": "OH", "length_ang": 2.055, "bond_order": 0.56, "charge": -0.91, "hydrogen_bonds_accepted": 1, "angle_from_the_leaving_atom": 84}], "other_changing_bonds": [{"atoms": "O3–H29", "length_ang": 1.2, "bond_order": 0.42}, {"atoms": "O9–H29", "length_ang": 1.21, "bond_order": 0.41}]}, {"point": "the products' complex", "molecules": "SnH₇O₆⁻ + SnH₉O₆⁺", "free_energy_at_25_C_kJ_per_mol": {"ωB97M-V": -79.1, "PBE0-D3(BJ)": -60.3, "r²SCAN-D4": -96.4, "LC-ωPBE-D3(BJ)": -76.0, "ωB97M-V in C-PCM": -81.4}, "energy_without_thermal_terms_by_ωB97M-V_kJ_per_mol": -146.6, "centre": "Sn6", "centre's_charge": 1.97, "centre's_neighbours": [{"atoms": "Sn6–O5", "group": "OH(Sn), which leaves", "length_ang": 6.398, "bond_order": 0, "charge": -0.97, "hydrogen_bonds_accepted": 0}, {"atoms": "Sn6–O7", "group": "OH", "length_ang": 2.028, "bond_order": 0.6, "charge": -0.97, "hydrogen_bonds_accepted": 0}, {"atoms": "Sn6–O8", "group": "OH₂", "length_ang": 2.163, "bond_order": 0.37, "charge": -0.74, "hydrogen_bonds_accepted": 0}, {"atoms": "Sn6–O9", "group": "OH", "length_ang": 2.028, "bond_order": 0.6, "charge": -0.97, "hydrogen_bonds_accepted": 0}, {"atoms": "Sn6–O10", "group": "OH", "length_ang": 2.028, "bond_order": 0.6, "charge": -0.97, "hydrogen_bonds_accepted": 0}, {"atoms": "Sn6–O13", "group": "OH₂", "length_ang": 2.161, "bond_order": 0.37, "charge": -0.74, "hydrogen_bonds_accepted": 0}, {"atoms": "Sn6–O14", "group": "OH₂", "length_ang": 2.167, "bond_order": 0.36, "charge": -0.74, "hydrogen_bonds_accepted": 0}]}], "barrier": {"at_25_C_kJ_per_mol": {"ωB97M-V": 44.2, "PBE0-D3(BJ)": 39.4, "r²SCAN-D4": 38.5, "LC-ωPBE-D3(BJ)": 43.3, "ωB97M-V in C-PCM": 48.6}, "range_over_the_methods_kJ_per_mol": 10.1, "that_range_as_percent_of_ωB97M-V's_barrier": 23, "by_ωB97M-V_it_runs": "from the reactants' complex to saddle 1", "its_parts_by_ωB97M-V_kJ_per_mol": {"energy_in_a_vacuum": 52.5, "the_continuum": 4.0, "zero_point_energy": -11.4, "thermal_enthalpy": -0.2, "minus_T_times_entropy": -0.7}, "the_same_rise_by_the_structures'_B3LYP-D4_kJ_per_mol": 43.4}, "rates": [{"celsius": 25, "barrier_by_ωB97M-V_kJ_per_mol": 44.2, "log10_of_the_rate_per_second_in_pure_water": {"ωB97M-V": 5.0, "PBE0-D3(BJ)": 5.9, "r²SCAN-D4": 6.0, "LC-ωPBE-D3(BJ)": 5.2, "ωB97M-V in C-PCM": 4.3}}, {"celsius": 80, "barrier_by_ωB97M-V_kJ_per_mol": 44.5, "log10_of_the_rate_per_second_in_pure_water": {"ωB97M-V": 6.3, "PBE0-D3(BJ)": 7.0, "r²SCAN-D4": 7.1, "LC-ωPBE-D3(BJ)": 6.4, "ωB97M-V in C-PCM": 5.6}}, {"celsius": 160, "barrier_by_ωB97M-V_kJ_per_mol": 45.0, "log10_of_the_rate_per_second_in_pure_water": {"ωB97M-V": 7.5, "PBE0-D3(BJ)": 8.1, "r²SCAN-D4": 8.2, "LC-ωPBE-D3(BJ)": 7.6, "ωB97M-V in C-PCM": 7.0}}], "net_reaction": {"about": "That bond's reaction with the neutral reagent, between separate molecules in the continuum with no explicit water, each at 1 mol/L but for water, which is pure. Against eight measured equilibria, ωB97M-V's net reactions are 28 kJ/mol (109%) too favourable for the four in which HF replaces a borate's OH, and 6 (47%) off on average for the rest.", "smiles": "O + [OH][Sn]([OH])([OH])[O][Sn]([OH])([OH])[OH] >> [OH][Sn]([OH])([OH])[OH] + [OH][Sn]([OH])([OH])[OH]", "free_energy_at_25_C_kJ_per_mol": {"ωB97M-V": -12.3, "PBE0-D3(BJ)": -11.3, "r²SCAN-D4": -11.2, "LC-ωPBE-D3(BJ)": -11.4, "CCSD(T)": -8.0, "ωB97M-V in C-PCM": -9.2}, "energy_without_thermal_terms_by_ωB97M-V_kJ_per_mol": 21.3}, "starts_in_the_search": 12378, "series": ["M(OH)₃–OM(OH)₃, in which what changes is the element M", "Sn(OH)₃ bound to a metal through O, in which what changes is the group that leaves", "Sn(OH)₃–OSn(OH)₃ with each etchant"], "structures_ang": {"the separate cluster": ["O -0.421 2.334 -2.634", "Sn 0.180 0.632 -1.827", "O -1.184 -0.805 -1.900", "O 1.748 0.266 -2.974", "O 0.705 0.895 0.064", "Sn 0.072 -0.106 1.635", "O -0.636 1.274 2.857", "O -1.339 -1.302 0.886", "O 1.493 -1.067 2.622", "H -1.204 2.687 -2.177", "H -1.347 -1.128 -0.982", "H 2.152 -0.593 -2.761", "H -0.697 0.946 3.771", "H -1.331 -2.187 1.290", "H 1.810 -1.846 2.132"], "the reactants' complex": ["O 2.181 -2.558 2.032", "Sn 1.444 -0.955 1.055", "O 2.233 -1.271 -0.809", "O -0.272 -2.145 0.433", "O 0.490 0.708 0.166", "Sn -0.797 1.048 -1.546", "O 0.210 2.777 -1.919", "O -1.830 1.171 -3.292", "O -2.184 1.809 -0.237", "O -1.597 -0.824 -1.205", "O -2.156 0.600 2.139", "O 2.869 0.215 1.877", "O 0.821 -0.091 -2.594", "O 0.087 -0.528 2.753", "H 1.669 -3.357 1.832", "H -1.720 -1.313 -2.033", "H -0.849 -2.433 1.159", "H 0.920 2.905 -1.271", "H -1.597 1.982 -3.770", "H -2.170 1.053 1.244", "H 0.285 1.378 0.838", "H -0.873 -1.630 -0.266", "H 0.502 0.017 3.444", "H -2.875 -0.048 2.113", "H 2.827 1.115 1.516", "H -2.075 2.767 -0.133", "H 1.425 -0.599 -1.938", "H 1.402 0.486 -3.116", "H 2.424 -2.207 -0.974", "H -0.795 -0.074 2.504"], "saddle 1": ["O 3.560 -0.989 -1.751", "Sn 1.878 0.029 -1.270", "O 1.883 -0.695 0.705", "O 1.260 0.648 -3.096", "O -0.196 0.714 -0.561", "Sn -1.934 -0.650 0.829", "O -3.025 -0.151 -0.800", "O -1.201 -2.222 -0.274", "O -0.169 -0.809 1.965", "O -3.133 -1.836 1.937", "O -0.252 2.716 1.035", "O 0.788 -1.783 -1.732", "O -2.219 1.122 1.830", "O 2.613 1.830 -0.713", "H 4.331 -0.402 -1.706", "H -3.546 -1.332 2.656", "H 1.632 1.519 -3.302", "H -3.439 0.718 -0.681", "H -0.712 0.969 -1.347", "H -0.116 1.566 0.010", "H -0.944 -2.959 0.303", "H 2.368 -1.531 0.795", "H -1.006 2.245 1.490", "H -3.084 1.505 1.614", "H 0.502 -1.837 -2.659", "H -0.126 -0.150 2.676", "H -0.055 -1.966 -1.135", "H 0.484 2.709 1.666", "H 0.865 -0.760 1.339", "H 2.995 1.782 0.178"], "the products' complex": ["O 1.056 -1.421 -0.689", "Sn 1.518 0.389 -1.579", "O 1.612 1.074 0.366", "O 1.564 -0.560 -3.386", "O 2.436 2.110 -2.167", "Sn -1.955 -0.293 1.818", "O -3.847 -0.574 1.145", "O 0.147 0.108 2.132", "O -2.297 1.139 3.213", "O -1.766 -1.915 3.022", "O 3.695 -0.351 -1.201", "O -0.441 1.044 -1.740", "O -1.812 1.267 0.329", "O -1.270 -1.593 0.224", "H 1.174 -2.157 -1.309", "H -1.910 -1.658 3.946", "H 1.832 0.047 -4.093", "H -4.222 -1.376 1.542", "H 0.626 -0.656 2.492", "H 3.777 -1.319 -1.150", "H 2.518 2.152 -3.132", "H 0.744 0.524 1.365", "H -0.292 -1.504 -0.155", "H 4.324 -0.069 -1.886", "H -0.929 0.578 -2.437", "H -3.251 1.298 3.296", "H -1.224 1.141 -0.543", "H -1.593 2.136 0.703", "H 1.656 2.041 0.417", "H -1.871 -1.601 -0.540"]}, "run_times": ["search by a learned potential (OrbMol-v2) plus a model of solvation (30 atoms): 732 s on 32 vCPUs (AMD EPYC).", "convergence of saddles, with the descents to their ends, by B3LYP-D4 in C-PCM water, in PySCF, 3 runs (30 atoms): 878 to 1,215 s each on 16 vCPUs (AMD EPYC, Intel Xeon).", "relaxation of the lowest candidates by B3LYP-D4 in C-PCM water, in PySCF, 4 runs (30 atoms): 536 to 855 s each on 16 vCPUs (AMD EPYC, Intel Xeon).", "search by a learned potential (OrbMol-v2) plus a model of solvation, 5 runs (15 to 30 atoms): 139 to 867 s each on 16 vCPUs (AMD EPYC).", "vibrations by B3LYP-D4 in C-PCM water, in PySCF, 3 runs (30 atoms): 787 to 1,542 s each on 32 vCPUs (AMD EPYC, Intel Xeon).", "def2-TZVPD single points in PySCF, in four functionals in SMD water, and in ωB97M-V also in C-PCM and a vacuum, 7 runs (30 atoms): 940 to 1,345 s each on 8 vCPUs (AMD EPYC, Intel Xeon).", "relaxation of the lowest candidates by B3LYP-D4 in C-PCM water, in PySCF (15 atoms): 288 s on 8 vCPUs (AMD EPYC).", "vibrations by B3LYP-D4 in C-PCM water, in PySCF (15 atoms): 254 s on 16 vCPUs (AMD EPYC).", "relaxation of the lowest candidates by B3LYP-D4 in C-PCM water, in PySCF, 3 runs (3 to 15 atoms): 17 to 165 s each on 4 vCPUs (AMD EPYC).", "vibrations by B3LYP-D4 in C-PCM water, in PySCF, 3 runs (3 to 15 atoms): 7 to 242 s each on 4 vCPUs (AMD EPYC, Intel Xeon).", "search by a learned potential (OrbMol-v2) plus a model of solvation, 2 runs (3 to 9 atoms): 10 to 143 s each on 4 vCPUs (AMD EPYC).", "def2-TZVPD single points in PySCF, in four functionals in SMD water, and in ωB97M-V also in C-PCM and a vacuum, 4 runs (3 to 15 atoms): 18 to 378 s each on 4 vCPUs (AMD EPYC)."]}